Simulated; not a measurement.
{"formula": "Sr3Ti2O7", "space_group": "I4/mmm", "property": "point defect", "of": {"defect": "Li on Sr's site", "site": ["Sr", "4e", 0, 0, 0.1843]}, "method": {"name": "HSE06 supercell at one k-point, with the atoms relaxed from where r²SCAN left them after a search in PBEsol, and corrected for its size, with r²SCAN's changes of energy in a larger supercell of 240 atoms", "program": "VASP 6.6.1, with our DFT code for the band gap and the permittivities, and pydefect 0.10.1 for the correction", "known_error": "Only two deep acceptors' levels were checked, which were 0.06 and 0.13 eV deeper than measured; those tests had no larger supercell and no relaxation in the hybrid."}, "notes": ["This Li has no valence electron left to give once the defect's charge is −1, so at +1 the further holes are on the host's atoms. Only the nearest neighbours are listed, so longer bonds may be left out. An element's sites are numbered in the order in which the structure lists them.", "In such a compound of Ti, HSE06's gap may be too wide as well as too narrow, and the levels' depths err with it.", "The remaining notes are on the crystal's structure and ground state.", "The gap in r²SCAN is typically 20 to 30% too narrow, by our tests."], "structure": {"cell": {"a": 3.902, "c": 20.343}, "sites": [["Sr", "2a", 0, 0, 0], ["Sr", "4e", 0, 0, 0.1843], ["Ti", "4e", 0, 0, 0.4024], ["O", "2b", 0, 0, 0.5], ["O", "4e", 0, 0, 0.3064], ["O", "8g", 0, 0.5, 0.0961]], "relaxed_in": "r²SCAN", "starting_structure": "a measured one from the Crystallography Open Database"}, "values": {"host_band_gap_eV": 3.46, "stable_charges": [2, 1, -1], "further_charges_may_be_stable": true, "transition_levels": [{"charges": "+2/+1", "above_valence_band_eV": 1.04, "below_conduction_band_eV": 2.42}, {"charges": "+1/-1", "above_valence_band_eV": 1.07, "below_conduction_band_eV": 2.38}]}, "ground_state": {"method": "r²SCAN", "program": "our DFT code", "energy_above_hull_meV_per_atom": 0, "magnetic_order": "none"}, "notes_on_the_results": {"notes": ["Charges from +3 to −1 were calculated, in a supercell of 108 atoms whose images lie 11.7 Å apart. There, at one mean-value k-point, away from Γ, VASP relaxed 48 defect structures with PBEsol, and then, with r²SCAN, the best at each charge that the defect held. A relaxation stops, often at its first step in the second functional, once it is predicted to gain under 4 meV more in the first or 8 meV in the second, and that gain is counted. One that runs out of steps may have up to 50 meV left. The size correction (after Kumagai and Oba) uses a static permittivity of 28 to 183 by axis. Each of two sites of Sr had its own search through the charges. The numbers here are for the site Sr2, on which the defect costs least in r²SCAN, to within 0.05 eV, at a charge of +2.", "VASP then relaxed the perfect cell and five of the defect's structures in HSE06, on the same lattice. The perfect cell's atoms moved by up to 0.02 Å, which gained 0.04 eV, and the defect's structures were given the same moves beforehand. The valence-band top is the perfect cell's highest level, moved by r²SCAN's step from its k-point to the true top. The gap of 3.46 eV is HSE06's by our DFT code on r²SCAN's structure, plus the 0.02 eV by which relaxing widened it at the cell's k-point.", "With r²SCAN, VASP also relaxed the states that are stable or nearly so in a larger supercell, of 240 atoms whose images lie 15.3 Å apart, and corrected them likewise. That changed their energies by 0.00 eV at +2, +0.01 eV at +1, 0.00 eV at 0 and 0.00 eV at −1. HSE06 wasn't run in that cell, and its energies at those charges are given the same changes.", "As the Fermi level rises through the gap, the defect's charge goes from +2 to +1, then −1. (+2/+1) lies 1.04 eV above the valence-band top and 2.42 eV below the conduction-band bottom. (+1/−1) lies 1.07 eV above the valence-band top and 2.38 eV below the conduction-band bottom. It takes more than one electron at once (negative U), and there the charge 0 lies 0.56 eV higher.", "Counting from the valence-band top, the study from r²SCAN's energies, in HSE06's gap of 3.44 eV on r²SCAN's structure, has (+2/−1) at 0.93 eV.", "At a charge of −1, it has 4 O at 2.22 to 2.46 Å, where Sr had 9 O at 2.50 to 2.77 Å (of which 5 O are now 3.01 to 3.48 Å away), and lies 0.8 Å off the site. At a charge of +1, it has 6 O at 1.92 to 2.71 Å, where Sr had 9 O at 2.50 to 2.77 Å (of which 3 O are now 3.08 to 3.27 Å away), and lies 0.7 Å off the site, and one O atom has moved 2.2 Å off its site, and two O have formed a bond of 1.48 Å. At a charge of +2, with one unpaired electron and 94% of the atoms' spin on two O, it has 6 O at 2.06 to 2.72 Å, where Sr had 9 O at 2.50 to 2.77 Å (of which 3 O are now 3.11 to 3.17 Å away), and lies 0.8 Å off the site, and one O atom has moved 2.1 Å off its site, and two O have formed a bond of 1.33 Å.", "At a charge of +3 the run of a structure that isn't among the stable ones in r²SCAN didn't finish soundly, and is left out.", "The defect's own relaxation in HSE06 gained 0.09 eV at +2, 0.04 eV at +1, 0.04 eV at 0 and 0.02 eV at −1.", "The levels on the other site are only for information, and are from r²SCAN's energies in the first supercell, counted from HSE06's valence-band top. On Sr1 it costs 0.44 eV more in mid-gap, and has (+1/−1) at 0.61 eV."]}, "run_times": {"this_property": ["Our DFT code, r²SCAN single point (12 atoms, 64 k-points): 7 s on 4 vCPUs (AMD EPYC).", "Our DFT code, HSE06 single point with band energies (12 atoms, 64 k-points, bands at 4 k-points): 12 min on 16 vCPUs (AMD EPYC).", "Our DFT code, r²SCAN single point with band energies (12 atoms, 144 k-points, bands at 4 k-points): 9 s on 4 vCPUs (AMD EPYC).", "Our DFT code, r²SCAN DFPT Γ-point phonons, permittivity and Born charges with their ground state (12 atoms, 100 k-points, further k-points of its own for the field's response): 16 s on 16 vCPUs (AMD EPYC).", "pydefect, finite-size charge corrections, 80 runs: 2 to 5 s each on 4 vCPUs, summing to 4.0 min.", "Its runs, timed or not, include those on the perfect crystal, and the semilocal search for the defect's structures."]}}